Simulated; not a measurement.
{"formula": "CaMg4Cu2", "space_group": "P4_2/mnm", "property": "optical response and colour of a metal", "method": {"name": "r²SCAN", "program": "dft", "known_error": "In our tests on 21 metals, its reflectance near 633 nm missed the measured one by 4 percentage points in the median, but by 19 to 28 in copper, TiN and AuAl₂, and in an earlier test by 38 in VN."}, "notes": ["The spectrum is that of independent particles, without local fields or spin–orbit coupling. The free electrons' damping isn't calculated, but taken as 0.1 eV. The transitions between bands are smeared by 0.1 eV, and their lifetimes, which would smooth peaks and dips, are left out.", "A reflectance is a flat surface's at normal incidence, and the colour is that of its mirror reflection in daylight. They and ε are means over polarisations. The film is free-standing and has that mean ε, and the sunlight is AM1.5G. The sphere is far smaller than the wavelength, and a value for a range is a mean over photon energy.", "r²SCAN puts the filled d bands of Cu too high, so any transitions from them begin too low, in a true metal by some tenths of an eV.", "The lowest plasmon is taken as the first energy at which ε₁ rises through zero with an ε₂ under 2, or under 5 if that zero is sharp. The strongest peak of energy loss can lie far higher. Over 8 eV ε₁ often grazes zero, so the plasmon can be many eV wide, and another zero could have counted. Its energy hasn't been tested against measurement."], "structure": {"cell": {"a": 8.264, "c": 4.291}, "sites": [["Ca", "2a", 0, 0, 0], ["Mg", "8i", 0.1654, 0.5867, 0], ["Cu", "4f", 0.2776, 0.2776, 0]], "relaxed_in": "r²SCAN", "starting_structure": "a calculated one from the Alexandria database"}, "values": {"unscreened_plasma_energy_of_free_electrons_eV": 5.38, "least_unscreened_plasma_energy_over_polarisations_eV": 4.95, "polarisation_of_plasmon_and_onset": "along c", "lowest_plasmon_eV": 10.46, "interband_onset_eV": null, "reflectance_percent": {"450 nm": 77, "550 nm": 82, "633 nm": 81, "650 nm": 81}, "permittivity_at_633_nm": {"ε1": -21, "ε2": 13}, "interband_ε2": {"0.5 eV": 107, "0.75 eV": 74, "1 eV": 48, "1.25 eV": 27, "1.5 eV": 24, "2 eV": 12, "3 eV": 4.7, "5 eV": 2.5}, "plasmonic_quality_−ε1/ε2_at_633_nm": 1.6, "colour_CIELAB": {"L*": 92, "a*": -2, "b*": 4, "C*": 4}, "sunlight_absorbed_by_an_opaque_piece_percent": 20, "daylight_through_a_10_nm_film_percent": 31, "width_of_hyperbolic_range_eV": 0.0, "absorption_of_a_small_sphere_in_water_um2_per_um3": {"400 to 700 nm": 17, "700 to 1350 nm": 2.6}, "mean_interband_ε2_from_800_to_2500_nm": 50}, "ground_state": {"method": "r²SCAN", "program": "dft", "energy_above_hull_meV_per_atom": 58, "magnetic_order": "none"}, "notes_on_the_results": {"notes": ["The free electrons' plasma energy is 5.38 eV (4.9 across c and 6.1 along c). The plasmon is given for light polarised along c, where the crystal conducts best. With the transitions between bands, the lowest plasmon lies at 10.46 eV, where that polarisation's ε₁ rises through zero and ε₂, with the free electrons' part, is 0.41.", "For light polarised along c, the ε₂ of the transitions between bands is already over 1 at 0.3 eV, the lowest energy that is looked at, so no onset is given. A clear window, in which it stays under 1 just above the plasmon, is looked for only where the plasmon lies under 5 eV.", "At 633 nm, depending on the polarisation, it reflects 79% across c and 85% along c, a contrast of 6 points.", "The absorption of a small sphere of it in water has no strong, clear peak between 0.5 and 5 eV, but rises to 199 μm² per μm³ by 5 eV. The sphere's plasmon needs ε₁ near −3.5 and a small ε₂."]}, "run_times": {"this_property": ["r²SCAN single point with independent-particle optics (14 atoms, 250 k-points, 184 bands, k·p interpolation between the k-points): 2.7 min on 4 vCPUs (AMD EPYC)."]}}